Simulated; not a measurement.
{"formula": "AlVTe2O8", "space_group": "P2_1/c", "property": "the gap in a hybrid whose share of exact exchange follows the crystal's screening", "method": {"name": "a dielectric-dependent hybrid, starting from the crystal as relaxed in r²SCAN+rVV10", "program": "dft", "run_in": "DD-r²SCANH with spin–orbit coupling", "in_general": "DD-r²SCANH is r²SCAN with a share 1/ε∞ of exact exchange at every range. Elements beyond Ni bring spin–orbit coupling, except beside some lanthanides. Zero-point motion, narrowing wide gaps by up to 1 eV, is omitted. Allowing for both, over 39 solids (Riemelmoser et al., 2026, Nat. Commun. 17, 8323) its mean error was 0.1 eV for gaps under 4.5 eV and 0.4 above. HSE06 rivals it only below 2 eV. The DFT code gives the permittivity and the levels, and our own scripts find the band edges among them.", "caveats": ["This hybrid has no fitted number, but its authors chose r²SCAN as its base by agreement with measured band gaps, and this crystal may have been among those compared."]}, "structure": {"cell": {"a": 7.846, "b": 4.8, "c": 17.574, "beta": 113.23}, "sites": [["Al", "4e", 0.011, 0.2498, 0.1758], ["V", "4e", 0.2766, 0.2272, 0.4288], ["Te", "4e", 0.205, 0.6723, 0.0675], ["Te", "4e", 0.3339, 0.7373, 0.7796], ["O", "4e", 0.0332, 0.0798, 0.5796], ["O", "4e", 0.0989, 0.0449, 0.9008], ["O", "4e", 0.0991, 0.5689, 0.2501], ["O", "4e", 0.2226, 0.5675, 0.8624], ["O", "4e", 0.2342, 0.0769, 0.2148], ["O", "4e", 0.3335, 0.1094, 0.5336], ["O", "4e", 0.3738, 0.6116, 0.1795], ["O", "4e", 0.4522, 0.1234, 0.9196]], "relaxed_in": "r²SCAN+rVV10", "starting_structure": "a measured one from the Crystallography Open Database"}, "values": {"band_gap_by_DD-r²SCANH_in_eV": 4.7, "excess_of_the_least_direct_gap_over_the_band_gap_by_DD-r²SCANH_in_eV": 0, "electronic_permittivity_by_r²SCAN": 4.42}, "notes_on_the_results": {"notes": ["The DFT code calculated the crystal as relaxed in r²SCAN+rVV10, with no atom moved, in the dielectric-dependent hybrid DD-r²SCANH, which here is r²SCAN with 22.6% exact exchange at every range.", "That share is the inverse of the electronic permittivity, which by perturbation theory in r²SCAN is 4.42, the mean of the principal values 4.03, 4.31 and 4.93.", "Band gap in DD-r²SCANH, with spin–orbit coupling: 4.70 eV, direct, at a point near k = (0.47, 0, −0.58). Without the coupling the band gap is 4.71 eV. The change that the coupling makes was found on a coarser k-mesh. Here k is in the reciprocal axes of the conventional cell."]}, "run_times": {"this_calculation": ["r²SCAN DFPT permittivity and Born charges with their ground state (48 atoms, 24 k-points, further k-points of its own for the field's response): 68 s on 16 vCPUs (AMD EPYC).", "r²SCAN-based global hybrid single point with band energies (48 atoms, 18 k-points, bands at 9 k-points): 9.4 min on 32 vCPUs (Intel Xeon).", "r²SCAN-based global hybrid single point with band energies (48 atoms, 8 k-points, bands at 7 k-points): 4.8 min on 16 vCPUs (AMD EPYC).", "r²SCAN+SOC single point with band energies (48 atoms, 12 k-points, with a search for the band edges over many further k-points): 44 s on 16 vCPUs (AMD EPYC).", "r²SCAN-based global hybrid+SOC single point with band energies (48 atoms, 8 k-points, bands at 3 k-points): 15 min on 32 vCPUs (AMD EPYC).", "Together these used 15 vCPU-hours."]}}